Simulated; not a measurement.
{"formula": "CsKNbSe2S", "space_group": "C2/m", "property": "relaxed structure and formation energy", "method": {"name": "r²SCAN+rVV10", "program": "dft"}, "notes": ["The hull is built from a list of measured and predicted phases of these elements, in the same method. Most of those were relaxed by a learned potential and then loosely by DFT, which in a few left the potential's cell as it was.", "In our tests the cohesive energies of 22 transition metals missed by 0.4 eV per atom on average, and a compound carries its elements' errors in proportion.", "A label such as Se1 counts that element's sites, in the structure's order.", "Our list of phases has no other structure of this formula, so none was compared."], "caution": "Some of these results are doubtful; see the notes after them.", "structure": {"cell": {"a": 14.17, "b": 7.22, "c": 10.293, "beta": 129.25}, "sites": [["Cs", "4i", 0.2121, 0, 0.8268], ["K", "4i", 0.4181, 0, 0.6531], ["Nb", "4i", 0.1124, 0, 0.1733], ["Se", "4i", 0.1139, 0, 0.4075], ["Se", "4i", 0.3134, 0, 0.2539], ["S", "4g", 0, 0.2595, 0]], "relaxed_in": "r²SCAN+rVV10", "before_relaxation": {"source": "a calculated one from the Open Quantum Materials Database", "space_group": "P-1", "cell": {"a": 7.329, "b": 8.095, "c": 8.749, "alpha": 77.7, "beta": 69.48, "gamma": 64.32}, "sites": [["Cs", "2i", 0.1882, 0.413, 0.1858], ["K", "2i", 0.4054, 0.8083, 0.3605], ["Nb", "2i", 0.1229, 0.9453, 0.8327], ["Se", "2i", 0.1375, 0.167, 0.5986], ["Se", "2i", 0.3194, 0.6276, 0.7604], ["S", "2i", 0.2381, 0.0066, 0.0302]]}}, "values": {"formation_energy_eV_per_atom": -1.346, "energy_above_hull_meV_per_atom": 44, "cohesive_energy_eV_per_atom": 4.17, "band_gap_eV": 1.05, "gap_is_direct": false, "least_direct_gap_eV": 1.31, "density_g_per_cm3": 3.71, "volume_Å3_per_atom": 33.98, "magnetic_order": "none", "dimensions_of_bonding": 3, "is_polar": false, "nearest_neighbours_Å": {"Nb–S": 2.37, "Nb–Se": 2.4, "K–Se": 3.28, "Cs–Se": 3.6}, "neighbours": {"Cs": "5 Se at 3.60 to 3.67 Å and 2 S at 3.69 Å [distorted CsSe₅S₂ pentagonal bipyramid]", "K": "5 Se at 3.28 to 3.64 Å and 2 S at 3.44 Å", "Nb": "2 S at 2.37 Å, 2 Se at 2.40 and 2.41 Å and 1 Nb at 2.91 Å [NbS₂Se₂ tetrahedron, angles 104 to 113°]", "Se1": "1 Nb at 2.40 Å, 3 K (1 at 3.34 and 2 at 3.64 Å) and 2 Cs at 3.60 and 3.61 Å", "Se2": "1 Nb at 2.41 Å, 2 K at 3.28 and 3.37 Å and 3 Cs (1 at 3.66 and 2 at 3.67 Å)", "S": "2 Nb at 2.37 Å (76° apart), 2 K at 3.44 Å and 2 Cs at 3.69 Å"}, "lowest_mixture_of_other_formulas": [{"formula": "Cs3NbSe4", "space_group": "Pnma", "share_of_atoms": 0.444, "formation_energy_eV_per_atom": -1.396}, {"formula": "K2Nb3S6", "space_group": "Amm2", "share_of_atoms": 0.257, "formation_energy_eV_per_atom": -1.461, "structure_is_from": "the Materials Project"}, {"formula": "K3NbSe4", "space_group": "Pnma", "share_of_atoms": 0.169, "formation_energy_eV_per_atom": -1.315, "structure_is_from": "the Materials Project"}, {"formula": "K2Se", "space_group": "Fm-3m", "share_of_atoms": 0.08, "formation_energy_eV_per_atom": -1.292, "structure_is_from": "the Materials Project"}, {"formula": "KNb6S8", "space_group": "P-3", "share_of_atoms": 0.05, "formation_energy_eV_per_atom": -1.38, "structure_is_from": "the Materials Project"}], "energy_above_that_mixture_meV_per_atom": 44}, "notes_on_the_results": {"notes": ["DFT reaches this structure both by itself and after a learned potential has taken the relaxation's first steps. No distortion of lower symmetry was looked for, except any that an order of spins or orbitals brings, so the crystal may be unstable against one.", "The crystal's relaxation began in space group P-1 with 12 atoms in the primitive cell, and ended within 0.03 Å of the higher symmetry of space group C2/m.", "Through its 2 Se and 2 S, Nb shares an edge with 1 Nb. That count leaves out Cs and K.", "The formation energy is relative to bcc Cs, bcc K, bcc Nb, trigonal Se and orthorhombic S₈.", "No moments survive from a start with parallel spins.", "The band gap is indirect, from the zone-boundary point k = (0.5, 0.5, −0.5) to Γ. The least direct gap lies at a point near k = (0.12, 0.42, −0.17). Here k is in the reciprocal axes of the conventional cell.", "At its size, the gap in r²SCAN+rVV10 is typically 20 to 40% too narrow, by our tests, and can be under half the real one."], "on_the_method": {"known_error": "On compounds with a large volume per atom in our tests, it missed measured formation enthalpies by 0.06 eV per atom and volumes by 1.7% on average. Its competing phases and elements may have used any of our builds. Put on one zero, their energies agreed within 0.13 meV per atom in nine of ten, but about one magnetic run in fifty ended in another state."}}, "run_times": {"relaxation_and_ground_state": ["The learned potential PET-MAD, first guess at the structure, which DFT may not use (12 atoms): 9 s on 4 vCPUs (AMD EPYC).", "r²SCAN+rVV10 single point, 2 runs (12 atoms, spin-polarised): 8 s (36 k-points) and 9 s (24 k-points) on 16 vCPUs (Intel Xeon).", "r²SCAN+rVV10 relaxation, 4 runs (12 atoms): from 6 s (36 k-points, 2 steps) to 18 s (100 k-points, 2 steps) on 16 vCPUs (Intel Xeon), summing to 50 s.", "r²SCAN+rVV10 single point with band energies, 3 runs (12 atoms, 36 k-points): from 8 s (bands at 30 k-points) to 15 s (bands at 76 k-points) on 16 vCPUs (Intel Xeon), summing to 35 s.", "Together these used 28 vCPU-minutes."]}}